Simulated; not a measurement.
{"formula": "Ce12Re5C15", "space_group": "P-62m", "property": "orbital make-up of the electronic states", "method": {"name": "r²SCAN, with Löwdin's projections of the states", "program": "our DFT code", "known_error": "In our tests on 61 crystals, our DFT code and VASP agreed within 0.05 eV on a centre and 1 point on a share nine times in ten, but another choice of orbitals often changes a share by 10 to 60% of itself, and typically moves a centre by 0.1 eV, or by 0.3 for an early metal's d and 0.7 for a metal's p."}, "notes": ["Our DFT code projects the states on free atoms' orbitals, made orthogonal by Löwdin's method, and our own script averages over energy, so counts and shares are approximate.", "A shell's centre is the mean energy of the middle 80% of its filled states, over all its element's atoms, and its marks are the means around their 10% and 90% points. Its count includes its share of the bonds, so a formally empty shell has one too.", "Energies are from the Fermi level, and states are counted down to −12 eV, or −17 for Ce 5d and C 2p. A shell may have gaps between its marks, so its centre is a mean and needn't be a level. Weight in a distant band can pull a mark far out, and the centre too.", "Densities of states are of both spins, and are converged to about 5%, except beside narrow peaks and in dips. Those at the Fermi level are averaged over about 0.1 eV, so beside a steep edge they take in its tail.", "The rest of the states lies in shells that aren't named, such as most elements' outer s, or in no orbital, as between the atoms. Most metals' empty p shells aren't projected on, so their neighbours' counts and shares take in part of that weight.", "The d shell of Ce is wide enough to take in part of the neighbours' states, so its weight in the filled states and at the Fermi level can be too high.", "These states are calculated without spin–orbit coupling, which would split Ce 4f and Re 5d.", "The remaining notes are on the crystal's structure and ground state.", "r²SCAN leaves the 4f electron of trivalent Ce at the Fermi level, which can make an insulator a metal. A partly filled 4f shell has several states in r²SCAN, and a calculation can end in one that is up to 0.1 eV per atom above the lowest.", "r²SCAN can give a metal moments that are too large, or that the real one lacks, and can choose the wrong order."], "caution": "The crystal's structure or ground state is in some doubt; see the notes after the results.", "values": {"filled_shells": {"Ce 5d": {"electrons_per_atom": 2.1, "centre_eV": -2.95, "lower_mark_eV": null, "upper_mark_eV": -0.7}, "Ce 4f": {"electrons_per_atom": 1.1, "centre_eV": -0.6, "lower_mark_eV": -2.8, "upper_mark_eV": -0.1}, "Re 5d": {"electrons_per_atom": 5.6, "centre_eV": -3.24, "lower_mark_eV": -7.5, "upper_mark_eV": -1.2}, "C 2p": {"electrons_per_atom": 3.1, "centre_eV": -3.52, "lower_mark_eV": -6.4, "upper_mark_eV": -1.4}}, "states_at_the_fermi_level_per_eV_per_atom": 0.68, "mean_states_per_eV_per_atom_in_ranges_from_the_fermi_level": {"−1.5 to 0 eV": 0.53, "−0.3 to 0 eV": 0.99, "0 to 0.3 eV": 0.97, "0 to 1.5 eV": 3.05}, "shares_at_the_fermi_level_percent": {"Ce 4f": 72, "Ce 5d": 13, "Re 5d": 8, "C 2p": 5, "the rest": 2}, "states_at_the_fermi_level_per_eV_per_atom_of_its_element": {"Ce 5d": 0.23, "Ce 4f": 1.3, "Re 5d": 0.34, "C 2p": 0.07}}, "structure": {"cell": {"a": 10.914, "c": 5.286}, "sites": [["Ce", "3f", 0.2077, 0, 0], ["Ce", "3f", 0.5791, 0, 0], ["Ce", "6k", 0.1872, 0.4606, 0.5], ["Re", "2c", "1/3", "2/3", 0], ["Re", "3g", 0.8502, 0, 0.5], ["C", "3g", 0.2123, 0, 0.5], ["C", "3g", 0.55, 0, 0.5], ["C", "3g", 0.6739, 0, 0.5], ["C", "6j", 0.1862, 0.4716, 0]], "relaxed_in": "r²SCAN", "starting_structure": "a calculated one from the Materials Project"}, "ground_state": {"method": "r²SCAN", "program": "our DFT code", "energy_above_hull_meV_per_atom": 0, "magnetic_order": "ferromagnetic", "kind_of_order_is_decided_in_this_method": false}, "notes_on_the_results": {"notes": ["Part of Ce 5d lies far down, among the s bands, which pull its lower mark down to −8.3 eV, so that isn't given as a value.", "Within 1.5 eV of the Fermi level the density of states, per eV and atom and averaged over about 0.1 eV, is highest (4.31) at +1.25 eV. Within 1.5 eV of the Fermi level it is lowest (0.20) at −1.10 eV.", "The remaining notes are on the crystal's structure and ground state.", "The magnetic order is undecided, since the lowest states are too close to rank with confidence.", "Spin–orbit coupling takes the ground state's density of states at the Fermi level from 0.68 to 0.87 per eV per atom. So large a change may come from a sharp peak, and is then unreliable."]}, "run_times": {"this_property": ["Our DFT code, r²SCAN single point with density of states (32 atoms, 112 k-points, 637-point k-mesh for the density of states, spin-polarised): 17 min on 16 vCPUs (AMD EPYC).", "Our DFT code, r²SCAN single point with density of states (32 atoms, 360 k-points, 637-point k-mesh for the density of states, spin-polarised): 20 min on 32 vCPUs (Intel Xeon).", "Together these used 15 vCPU-hours."]}}